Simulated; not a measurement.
{"formula": "C16H12N2O5", "space_group": "P-1", "property": "electric field gradients and quadrupole couplings", "method": {"name": "r²SCAN+rVV10", "program": "dft", "known_error": "In our tests on 74 crystals, 83 quadrupole couplings of various elements lay typically 10% from the measured ones, and within 25% four times in five, though small ones can be far off."}, "notes": ["The gradients are for atoms at rest. Vzz is the tensor's principal value of largest size. A coupling is the size of eQVzz/h, for the isotope's tabulated quadrupole moment Q (Stone, IAEA, INDC(NDS)-0833, 2021). A site's number counts its element's sites in the structure's order.", "Our tests had no ²H, and no ¹⁴N in a molecule. Where water or a CH₃, NH₃ or NH₄ group turns, a measured coupling is an average, and can be far smaller."], "caution": "Some of these results are doubtful; see the notes after them.", "values": {"sites": {"C1": {"Vzz_1e21_V_per_m2": 2.92, "asymmetry": 0.18}, "C2": {"Vzz_1e21_V_per_m2": -3.26, "asymmetry": 0.49}, "C3": {"Vzz_1e21_V_per_m2": 2.28, "asymmetry": 0.22}, "C4": {"Vzz_1e21_V_per_m2": 3.45, "asymmetry": 0.26}, "C5": {"Vzz_1e21_V_per_m2": -3.22, "asymmetry": 0.03}, "C6": {"Vzz_1e21_V_per_m2": 3.2, "asymmetry": 0.06}, "C7": {"Vzz_1e21_V_per_m2": 3.24, "asymmetry": 0.29}, "C8": {"Vzz_1e21_V_per_m2": 2.48, "asymmetry": 0.09}, "C9": {"Vzz_1e21_V_per_m2": 3.78, "asymmetry": 0.51}, "C10": {"Vzz_1e21_V_per_m2": 1.59, "asymmetry": 0.86}, "C11": {"Vzz_1e21_V_per_m2": 2.79, "asymmetry": 0.31}, "C12": {"Vzz_1e21_V_per_m2": 3.53, "asymmetry": 0.17}, "C13": {"Vzz_1e21_V_per_m2": 3.07, "asymmetry": 0.03}, "C14": {"Vzz_1e21_V_per_m2": 2.72, "asymmetry": 0.29}, "C15": {"Vzz_1e21_V_per_m2": 0.48, "asymmetry": 0.01}, "C16": {"Vzz_1e21_V_per_m2": 4.95, "asymmetry": 0.12}, "H1": {"Vzz_1e21_V_per_m2": 2.83, "asymmetry": 0.18, "isotope": "2H", "quadrupole_coupling_size_MHz": 0.195, "highest_NQR_line_MHz": 0.156}, "H2": {"Vzz_1e21_V_per_m2": 2.85, "asymmetry": 0.06, "isotope": "2H", "quadrupole_coupling_size_MHz": 0.197, "highest_NQR_line_MHz": 0.15}, "H3": {"Vzz_1e21_V_per_m2": 2.93, "asymmetry": 0.06, "isotope": "2H", "quadrupole_coupling_size_MHz": 0.203, "highest_NQR_line_MHz": 0.155}, "H4": {"Vzz_1e21_V_per_m2": 2.8, "asymmetry": 0.04, "isotope": "2H", "quadrupole_coupling_size_MHz": 0.194, "highest_NQR_line_MHz": 0.147}, "H5": {"Vzz_1e21_V_per_m2": 2.85, "asymmetry": 0.04, "isotope": "2H", "quadrupole_coupling_size_MHz": 0.197, "highest_NQR_line_MHz": 0.149}, "H6": {"Vzz_1e21_V_per_m2": 2.8, "asymmetry": 0.07, "isotope": "2H", "quadrupole_coupling_size_MHz": 0.194, "highest_NQR_line_MHz": 0.148}, "H7": {"Vzz_1e21_V_per_m2": 2.87, "asymmetry": 0.07, "isotope": "2H", "quadrupole_coupling_size_MHz": 0.198, "highest_NQR_line_MHz": 0.153}, "H8": {"Vzz_1e21_V_per_m2": 2.68, "asymmetry": 0.05, "isotope": "2H", "quadrupole_coupling_size_MHz": 0.185, "highest_NQR_line_MHz": 0.141}, "H9": {"Vzz_1e21_V_per_m2": 2.63, "asymmetry": 0.06, "isotope": "2H", "quadrupole_coupling_size_MHz": 0.182, "highest_NQR_line_MHz": 0.139}, "H10": {"Vzz_1e21_V_per_m2": 2.85, "asymmetry": 0.04, "isotope": "2H", "quadrupole_coupling_size_MHz": 0.197, "highest_NQR_line_MHz": 0.15}, "H11": {"Vzz_1e21_V_per_m2": 3.48, "asymmetry": 0.16, "isotope": "2H", "quadrupole_coupling_size_MHz": 0.241, "highest_NQR_line_MHz": 0.19}, "H12": {"Vzz_1e21_V_per_m2": 2.85, "asymmetry": 0.07, "isotope": "2H", "quadrupole_coupling_size_MHz": 0.197, "highest_NQR_line_MHz": 0.151}, "O1": {"Vzz_1e21_V_per_m2": -22.6, "asymmetry": 0.59, "isotope": "17O", "quadrupole_coupling_size_MHz": 14.0, "highest_NQR_line_MHz": 3.96}, "O2": {"Vzz_1e21_V_per_m2": -12.5, "asymmetry": 0.57, "isotope": "17O", "quadrupole_coupling_size_MHz": 7.76, "highest_NQR_line_MHz": 2.2}, "O3": {"Vzz_1e21_V_per_m2": -22.4, "asymmetry": 0.65, "isotope": "17O", "quadrupole_coupling_size_MHz": 13.9, "highest_NQR_line_MHz": 3.89}, "O4": {"Vzz_1e21_V_per_m2": -18.1, "asymmetry": 0.32, "isotope": "17O", "quadrupole_coupling_size_MHz": 11.2, "highest_NQR_line_MHz": 3.3}, "O5": {"Vzz_1e21_V_per_m2": 17.0, "asymmetry": 0.96, "isotope": "17O", "quadrupole_coupling_size_MHz": 10.5, "highest_NQR_line_MHz": 2.8}, "N1": {"Vzz_1e21_V_per_m2": -5.94, "asymmetry": 0.31, "Vzz_axis": "at 86° to the line to its nearest atom, an H", "isotope": "14N", "quadrupole_coupling_size_MHz": 2.93, "highest_NQR_line_MHz": 2.43}, "N2": {"Vzz_1e21_V_per_m2": -2.41, "asymmetry": 0.04, "Vzz_axis": "at 61° to its shortest bond (to O)", "isotope": "14N", "quadrupole_coupling_size_MHz": 1.19, "highest_NQR_line_MHz": 0.905}}}, "structure": {"cell": {"a": 6.97, "b": 7.568, "c": 13.054, "alpha": 96.34, "beta": 102.7, "gamma": 96.17}, "sites": [["C", "2i", 0.0194, 0.1225, 0.333], ["C", "2i", 0.0394, 0.7689, 0.0134], ["C", "2i", 0.0731, 0.9671, 0.3734], ["C", "2i", 0.0723, 0.672, 0.9239], ["C", "2i", 0.0792, 0.1563, 0.6157], ["C", "2i", 0.0897, 0.4236, 0.1496], ["C", "2i", 0.1487, 0.2273, 0.9671], ["C", "2i", 0.1776, 0.848, 0.6947], ["C", "2i", 0.2424, 0.3981, 0.5687], ["C", "2i", 0.2777, 0.1279, 0.641], ["C", "2i", 0.2813, 0.4225, 0.1332], ["C", "2i", 0.3088, 0.3248, 0.0413], ["C", "2i", 0.329, 0.9736, 0.6806], ["C", "2i", 0.4006, 0.277, 0.6075], ["C", "2i", 0.4193, 0.6244, 0.3103], ["C", "2i", 0.4582, 0.5217, 0.2132], ["H", "2i", 0.0659, 0.6382, 0.4616], ["H", "2i", 0.0629, 0.4991, 0.2194], ["H", "2i", 0.136, 0.2218, 0.3233], ["H", "2i", 0.1675, 0.152, 0.8952], ["H", "2i", 0.2203, 0.6705, 0.9116], ["H", "2i", 0.2276, 0.9491, 0.3993], ["H", "2i", 0.2145, 0.7255, 0.7252], ["H", "2i", 0.318, 0.7219, 0.2871], ["H", "2i", 0.3397, 0.5295, 0.3496], ["H", "2i", 0.4567, 0.3259, 0.028], ["H", "2i", 0.4616, 0.6945, 0.5066], ["H", "2i", 0.4825, 0.9492, 0.6998], ["O", "2i", 0.1822, 0.9794, 0.1593], ["O", "2i", 0.274, 0.5372, 0.53], ["O", "2i", 0.3776, 0.8349, 0.0839], ["O", "2i", 0.3738, 0.4852, 0.7985], ["O", "2i", 0.4643, 0.2066, 0.5168], ["N", "2i", 0.0641, 0.3195, 0.5748], ["N", "2i", 0.2121, 0.8686, 0.0909]], "relaxed_in": "r²SCAN+rVV10", "starting_structure": "a measured one from the Crystallography Open Database"}, "ground_state": {"method": "r²SCAN+rVV10", "program": "dft", "energy_above_hull_meV_per_atom": 318, "magnetic_order": "none"}, "notes_on_the_results": {"notes": ["By Löwdin's projections, N1's p orbital along the axis of Vzz holds 1.55 electrons, and the two across it 1.25 each on average; N2's p orbital along the axis of Vzz holds 1.13 electrons, and the two across it 1.06 each on average. These counts move charge from anions to cations, so they compare only between sites with like neighbours, and to about 0.03 electron. In our tests such counts followed large changes of a gradient, but not always those of about 10%.", "Where the asymmetry is near 1, Vzz's sign and axis say little.", "The remaining notes are on the crystal's structure and ground state.", "In our tests on crystals of molecules, so narrow a gap in r²SCAN+rVV10 was typically 25 to 40% narrower than HSE06's, which may itself be too narrow."]}, "run_times": {"this_property": ["r²SCAN+rVV10 single point with electric field gradients (70 atoms, 72 k-points): 38 s on 16 vCPUs (AMD EPYC).", "r²SCAN+rVV10 single point (70 atoms, 72 k-points): 56 s on 16 vCPUs (AMD EPYC).", "Together these used 25 vCPU-minutes."]}}